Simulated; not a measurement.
{"material": "amorphous SiO₂/largely crystalline HfO₂ with an oxide layer of 75% Sr and 25% Ti", "family": "dipole layers between amorphous silica and largely crystalline hafnia", "design": {"dopant": "Ti", "codopant": "Sr", "share": 75}, "added_cations_1e14_per_cm2": {"Sr": 5.44, "Ti": 1.81}, "method": "Learned potentials made this structure. NEP89 quenched the two films, and PET-MAD relaxed them, and then, with every mass set to 25 u, melted the middle of the stack at 5000 K, held it at 3200 K for 4.5 ps, cooled it to 1400 K in 9 ps and then to 100 K, and relaxed it. r²SCAN at 500 eV (PAW, Γ point, dipole correction) then relaxed it for up to 12 steps, towards 0.12 eV/Å. Atoms tagged 0 stayed where the potentials put them, and those tagged 2 moved as one body. The undoped stacks' and crystalline oxides' values were calculated beforehand in the DFT code, with the same PAW files. A threshold shift is the vacuum step of a blank, which is the same stack with a layer of HfO₂, less this stack's.", "check_against_measurements": "This method missed its check: for six elements, differences between mean shifts were 0.32 V off, where 0.25 was allowed and predicting no change gives 0.44. That supports a large change's direction, and not its size. The other quantities are unchecked. Measured with Sr alone, in other stacks: the most negative of five caps of unknown dose (Kirsch et al., Applied Physics Letters, 2008), whose shifts were 0.25 to 0.6 V in size (Sivasubramani et al., VLSI Symposium 2007). Measured with Ti alone, in other stacks: about +0.25 V for 1 nm of its oxide (Maeng et al., Applied Physics Letters 96, 082905, 2010).", "limits": "There is no silicon channel, gate metal or fixed charge, and the layer was put at the interface by hand. The potentials have no explicit long-range electrostatics. PET-MAD's energies favour large dipoles more than r²SCAN's do, so it probably exaggerates differences between layers. The slab's free faces can set its gap. The melt's height is fixed by an assumed volume for each oxide, which the added thickness mostly repeats.", "note": "This is one small glass. Its step scatters from glass to glass by 0.6 to 1.2 V, depending on the layer, so only the mean of many is a prediction. A state's shares are as the DFT code divides it among the atoms, and another division would give other shares.", "zero_of_the_shifts": "The blank only adds HfO₂ to HfO₂, which should shift nothing, yet its vacuum step lies 0.26 ± 0.05 V from that of the stack with no layer, for an unknown cause. So the zero of these shifts is unsure by about that much, and those from the blank were mostly more negative than the measured ones.", "threshold_shift_of_all_cells_V": {"mean": -0.927, "standard_error": 0.08, "cells": 128, "mean_from_the_stack_with_no_layer": -0.662}, "r2SCAN": {"vacuum_step_hafnia_less_silica_eV": -0.988, "slab_gap_eV": 3.675, "highest_filled_state_shares": {"O": 0.95, "Si": 0.0, "Hf": 0.04, "Sr": 0.0, "Ti": 0.0}, "lowest_empty_state_shares": {"O": 0.27, "Si": 0.0, "Hf": 0.09, "Sr": 0.0, "Ti": 0.64}, "threshold_shift_V": -0.957, "largest_force_left_eV_per_angstrom": 0.384, "dopants": {"Sr": {"effective_coordination_number": 5.4, "oxygen_bond_angstrom": 2.587, "share_of_its_oxygens_on_Si": 0.5, "share_of_its_oxygens_on_Hf": 0.64}, "Ti": {"effective_coordination_number": 4.87, "oxygen_bond_angstrom": 1.905, "share_of_its_oxygens_on_Si": 0.18, "share_of_its_oxygens_on_Hf": 0.91}}, "Si_O_Si_bridges": 43, "oxygens_on_one_Si": 10, "O_O_bonds": 0}, "structure_from_the_learned_potentials": {"cell_angstrom": [10.5, 10.5, 29.0], "elements": "O O O O O Si Si O Si Si Si Si O O O O O O Si O O O Si O Si Si O Si Si O O O O O O Si O O O O Si O O O O Si Si Si O O O Si Si Si O O O O O O O Si O O O Si O O Si Si O O Hf Hf O Hf Hf O Hf O O O O O Hf O O O O Hf O O Hf Hf Hf Hf Hf O Hf O O Hf Hf O O O O O O O O Hf O O Hf O Hf O O O O O Hf O O Hf O O O O O Hf O O O O Hf O Hf O O O Hf O O Sr O O O O Sr O O Ti Sr O Ti Sr Sr O O Sr", "tags": "111000101010110100111100010011000101110011101011010100111101110001110000212121122211121111122121111122212111222222222221211111122122211121121222111111111111111111", "positions_angstrom": [[7.682, 0.754, 9.822], [1.065, 8.398, 9.404], [0.021, 6.693, 10.889], [3.056, 2.138, 5.246], [9.836, 2.84, 7.538], [6.588, 8.017, 8.495], [8.085, 5.319, 11.739], [6.633, 6.939, 7.291], [2.659, 8.219, 9.255], [5.746, 5.693, 6.803], [6.059, 3.39, 12.655], [9.728, 3.36, 5.984], [9.393, 9.313, 10.353], [3.952, 9.54, 12.504], [7.892, 8.933, 8.34], [2.761, 3.626, 10.463], [4.562, 0.267, 6.413], [6.863, 2.815, 7.478], [6.485, 7.641, 11.584], [1.795, 2.164, 12.036], [7.018, 2.213, 11.97], [6.407, 7.454, 9.983], [1.737, 2.535, 6.079], [1.404, 1.349, 7.155], [3.181, 6.99, 6.658], [10.232, 5.4, 9.92], [0.522, 5.616, 8.488], [4.098, 9.515, 7.28], [0.158, 8.358, 10.753], [5.666, 0.608, 13.608], [2.936, 9.624, 8.431], [5.341, 8.984, 8.169], [10.031, 4.957, 6.109], [0.693, 8.802, 12.17], [1.696, 6.51, 6.257], [1.32, 2.833, 10.566], [3.191, 7.864, 10.746], [2.834, 7.487, 13.565], [3.284, 7.019, 8.293], [5.412, 4.876, 8.164], [5.415, 10.24, 12.289], [0.7, 1.699, 9.612], [6.589, 4.676, 11.795], [1.871, 3.975, 6.848], [4.528, 2.944, 12.302], [6.883, 3.196, 5.884], [0.21, 3.453, 16.387], [3.017, 3.409, 12.104], [3.531, 8.483, 6.157], [2.574, 4.463, 13.195], [0.426, 2.668, 5.123], [3.696, 7.894, 12.307], [5.512, 3.273, 8.278], [0.095, 1.511, 8.111], [8.619, 5.24, 10.154], [7.799, 6.904, 12.126], [0.272, 4.049, 10.629], [9.081, 4.831, 12.883], [6.562, 4.777, 5.754], [5.309, 0.536, 10.903], [9.533, 8.264, 15.609], [8.616, 10.096, 9.169], [9.449, 0.382, 8.013], [4.343, 6.039, 6.078], [8.344, 2.953, 5.276], [6.511, 1.568, 10.564], [5.766, 2.738, 9.748], [5.121, 7.108, 12.278], [0.892, 5.282, 6.949], [4.426, 1.811, 6.036], [4.299, 2.592, 7.46], [5.72, 2.302, 5.188], [7.387, 1.729, 23.446], [0.492, 3.14, 19.709], [2.134, 0.586, 23.866], [0.358, 10.47, 19.346], [3.886, 1.736, 23.446], [0.569, 0.347, 17.409], [5.858, 0.236, 18.399], [2.131, 5.839, 23.874], [0.383, 2.989, 21.867], [9.134, 8.279, 23.815], [4.987, 6.312, 16.685], [1.734, 2.944, 16.594], [3.918, 2.796, 19.671], [5.638, 0.585, 23.869], [2.218, 4.023, 20.252], [5.774, 1.767, 19.871], [5.679, 9.493, 20.172], [7.678, 2.552, 19.707], [9.635, 1.575, 19.876], [0.381, 5.514, 22.059], [3.882, 6.989, 23.444], [0.043, 7.029, 16.724], [9.134, 9.647, 22.337], [3.64, 7.94, 16.131], [5.534, 5.229, 18.428], [4.158, 3.89, 17.994], [7.459, 8.252, 19.729], [7.624, 1.204, 18.28], [9.132, 5.837, 23.877], [0.383, 1.732, 23.447], [5.635, 9.65, 22.341], [5.338, 4.292, 20.24], [5.634, 5.841, 23.873], [1.952, 9.37, 20.188], [6.619, 9.176, 12.088], [1.765, 1.606, 19.341], [7.386, 0.264, 22.049], [5.633, 3.028, 23.821], [9.135, 3.024, 23.829], [2.133, 9.653, 22.337], [2.13, 8.28, 23.81], [0.383, 8.24, 21.857], [7.384, 6.986, 23.446], [0.383, 0.267, 22.051], [9.133, 4.396, 22.354], [7.393, 2.987, 21.868], [5.63, 8.282, 23.816], [7.286, 4.172, 18.395], [3.884, 8.241, 21.858], [5.667, 6.976, 19.497], [0.642, 7.339, 19.893], [2.52, 6.808, 19.715], [0.115, 4.959, 15.724], [2.443, 1.067, 16.973], [2.859, 9.882, 15.766], [7.388, 8.236, 21.859], [3.883, 5.514, 22.061], [3.995, 1.151, 18.226], [3.887, 0.267, 22.053], [5.634, 4.402, 22.351], [2.136, 3.027, 23.821], [0.287, 5.807, 18.574], [9.141, 4.11, 20.25], [5.105, 8.772, 15.05], [0.382, 6.988, 23.443], [8.774, 6.726, 19.767], [3.946, 8.136, 19.728], [9.132, 0.58, 23.867], [9.163, 9.427, 20.212], [7.386, 5.513, 22.06], [2.131, 4.4, 22.35], [3.886, 2.989, 21.864], [10.013, 3.54, 17.904], [3.794, 4.082, 15.389], [3.601, 1.632, 15.32], [0.26, 8.416, 18.312], [6.047, 0.477, 16.363], [7.199, 9.052, 17.954], [8.261, 4.179, 15.02], [8.524, 6.077, 17.031], [6.106, 3.688, 14.223], [8.97, 5.28, 18.611], [7.114, 7.735, 15.834], [9.779, 2.409, 15.565], [4.796, 0.169, 15.159], [1.776, 10.386, 13.424], [0.786, 6.153, 13.384], [4.094, 8.851, 17.902], [1.9, 6.995, 16.079], [8.832, 0.272, 16.408]]}, "structure_after_r2SCAN": {"cell_angstrom": [10.5, 10.5, 29.0], "elements": "O O O O O Si Si O Si Si Si Si O O O O O O Si O O O Si O Si Si O Si Si O O O O O O Si O O O O Si O O O O Si Si Si O O O Si Si Si O O O O O O O Si O O O Si O O Si Si O O Hf Hf O Hf Hf O Hf O O O O O Hf O O O O Hf O O Hf Hf Hf Hf Hf O Hf O O Hf Hf O O O O O O O O Hf O O Hf O Hf O O O O O Hf O O Hf O O O O O Hf O O O O Hf O Hf O O O Hf O O Sr O O O O Sr O O Ti Sr O Ti Sr Sr O O Sr", "tags": "111000101010110100111100010011000101110011101011010100111101110001110000212121122211121111122121111122212111222222222221211111122122211121121222111111111111111111", "positions_angstrom": [[7.663, 0.735, 9.816], [1.072, 8.383, 9.414], [-0.07, 6.712, 10.855], [3.056, 2.138, 5.246], [9.836, 2.84, 7.538], [6.588, 8.017, 8.495], [8.063, 5.186, 11.65], [6.633, 6.939, 7.291], [2.664, 8.222, 9.256], [5.746, 5.693, 6.803], [6.075, 3.38, 12.625], [9.728, 3.36, 5.984], [9.415, 9.346, 10.357], [4.053, 9.391, 12.639], [7.892, 8.933, 8.34], [2.863, 3.535, 10.41], [4.562, 0.267, 6.413], [6.863, 2.815, 7.478], [6.51, 7.513, 11.513], [1.812, 2.144, 11.993], [7.046, 2.175, 11.97], [6.463, 7.32, 9.917], [1.737, 2.535, 6.079], [1.404, 1.349, 7.155], [3.181, 6.99, 6.658], [10.238, 5.393, 9.904], [0.522, 5.616, 8.488], [4.098, 9.515, 7.28], [0.162, 8.368, 10.762], [5.834, 0.341, 13.649], [2.936, 9.624, 8.431], [5.341, 8.984, 8.169], [10.031, 4.957, 6.109], [0.714, 8.774, 12.184], [1.696, 6.51, 6.257], [1.376, 2.838, 10.535], [3.216, 7.907, 10.741], [2.901, 7.209, 13.497], [3.284, 7.019, 8.293], [5.412, 4.876, 8.164], [5.492, 10.119, 12.28], [0.681, 1.728, 9.608], [6.534, 4.605, 11.645], [1.871, 3.975, 6.848], [4.559, 2.828, 12.376], [6.883, 3.196, 5.884], [0.332, 2.308, 16.182], [3.076, 3.35, 12.061], [3.531, 8.483, 6.157], [2.619, 4.391, 13.135], [0.426, 2.668, 5.123], [3.738, 7.779, 12.293], [5.512, 3.273, 8.278], [0.095, 1.511, 8.111], [8.638, 5.126, 10.085], [7.802, 6.758, 12.103], [0.4, 4.112, 10.645], [9.037, 4.588, 12.754], [6.562, 4.777, 5.754], [5.298, 0.496, 10.951], [9.79, 6.972, 15.234], [8.617, 10.094, 9.167], [9.449, 0.382, 8.013], [4.343, 6.039, 6.078], [8.344, 2.953, 5.276], [6.489, 1.529, 10.568], [5.74, 2.686, 9.741], [5.14, 6.972, 12.152], [0.892, 5.282, 6.949], [4.426, 1.811, 6.036], [4.299, 2.592, 7.46], [5.72, 2.302, 5.188], [7.547, 0.578, 23.105], [0.635, 2.101, 19.256], [2.294, -0.566, 23.524], [0.488, 9.361, 19.177], [4.046, 0.584, 23.104], [0.657, -0.825, 17.229], [5.937, -0.847, 18.13], [2.291, 4.688, 23.532], [0.544, 1.838, 21.526], [9.294, 7.127, 23.474], [5.021, 5.391, 16.438], [1.749, 2.009, 16.933], [4.084, 1.756, 19.391], [5.799, -0.566, 23.528], [2.356, 2.915, 19.924], [5.948, 0.684, 19.558], [5.845, 8.387, 19.854], [7.861, 1.404, 19.368], [9.791, 0.498, 19.565], [0.542, 4.363, 21.718], [4.042, 5.838, 23.102], [0.234, 5.786, 16.442], [9.295, 8.495, 21.996], [3.753, 7.128, 15.786], [5.645, 4.192, 18.119], [4.278, 2.87, 17.696], [7.578, 7.148, 19.347], [7.785, -0.005, 17.992], [9.292, 4.686, 23.535], [0.544, 0.58, 23.105], [5.796, 8.499, 21.999], [5.473, 3.226, 19.919], [5.794, 4.69, 23.532], [2.146, 8.234, 19.871], [6.662, 9.062, 11.912], [1.86, 0.462, 19.128], [7.547, -0.888, 21.707], [5.794, 1.876, 23.479], [9.295, 1.872, 23.488], [2.293, 8.501, 21.996], [2.291, 7.129, 23.468], [0.543, 7.089, 21.515], [7.545, 5.835, 23.104], [0.543, -0.884, 21.71], [9.294, 3.245, 22.013], [7.554, 1.835, 21.526], [5.79, 7.13, 23.474], [7.35, 3.069, 18.117], [4.045, 7.09, 21.516], [5.785, 5.91, 19.197], [0.805, 6.062, 19.581], [2.692, 5.667, 19.302], [0.334, 3.774, 15.464], [2.486, 0.07, 16.925], [2.986, 9.032, 15.642], [7.549, 7.084, 21.518], [4.043, 4.362, 21.719], [4.081, 0.102, 18.08], [4.048, -0.884, 21.712], [5.794, 3.25, 22.01], [2.296, 1.875, 23.48], [0.414, 4.446, 18.348], [9.292, 2.979, 19.91], [5.292, 8.021, 14.84], [0.542, 5.837, 23.102], [8.826, 5.593, 19.337], [4.053, 7.063, 19.397], [9.293, -0.571, 23.526], [9.289, 8.309, 19.872], [7.546, 4.362, 21.718], [2.291, 3.248, 22.008], [4.046, 1.838, 21.522], [9.796, 2.299, 17.466], [3.525, 3.519, 15.418], [3.421, 0.851, 15.172], [0.408, 7.119, 18.016], [5.948, -0.276, 16.184], [7.324, 7.902, 17.539], [8.617, 2.977, 14.406], [8.679, 4.88, 16.632], [6.311, 3.694, 14.165], [8.982, 4.107, 18.244], [7.138, 6.34, 15.294], [10.387, 1.16, 15.087], [4.771, -0.571, 14.947], [1.624, 10.558, 13.47], [0.778, 6.085, 13.239], [4.27, 7.9, 17.629], [2.111, 5.913, 15.793], [8.988, -1.073, 16.225]]}, "run_times": ["melt and quench of 2 cells with the learned potential PET-MAD, 64 runs (162 atoms): 2,042 to 5,028 s each on 4 vCPUs (AMD EPYC, Intel Xeon).", "r²SCAN relaxation, 128 runs (162 atoms): 118 to 1,230 s each on 16 vCPUs (AMD EPYC, Intel Xeon).", "HSE06 single point, 4 runs (162 atoms): 370 to 527 s each on 16 vCPUs (AMD EPYC)."]}